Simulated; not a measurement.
{"formula": "CrP2O7", "space_group": "P2_1/c", "property": "relaxed structure and formation energy", "method": {"name": "r²SCAN+U (U = 1 eV on Cr)", "program": "dft", "known_error": "On oxides and halides with a U in our tests, it missed measured formation enthalpies by 0.03 eV per atom and volumes by 1% on average. Its competing phases and elements may have used any of our builds. Put on one zero, their energies agreed within 0.13 meV per atom in nine of ten, but about one magnetic run in fifty ended in another state."}, "notes": ["A learned potential took the relaxation's first steps, and DFT finished it. No distortion of lower symmetry was looked for, except any that an order of spins or orbitals brings, so the crystal may be unstable against one.", "The hull is built from a list of measured and predicted phases of these elements, in the same method. Most of those were relaxed by a learned potential and then loosely by DFT, which in a few left the potential's cell as it was.", "The energies of the metals with a U, and of O₂, F₂ and Cl₂, each have a shift that is fitted to measured formation enthalpies.", "A label such as P1 counts that element's sites, in the structure's order.", "The formation energy is relative to Cr's fitted energy, black P (measured enthalpies usually start from red P or else from white P, which lies higher) and O₂'s fitted energy.", "r²SCAN+U can choose the wrong magnetic order, or give one to a crystal that really has none."], "caution": "Some of these results are doubtful; see the notes after them.", "values": {"formation_energy_eV_per_atom": -2.3, "energy_above_hull_meV_per_atom": 23, "band_gap_eV": 0.67, "gap_is_direct": true, "least_direct_gap_eV": 0.67, "density_g_per_cm3": 3.08, "volume_Å3_per_atom": 12.2, "magnetic_order": "ferromagnetic", "kind_of_order_is_decided_in_this_method": true, "net_moment_μB_per_formula_unit": 2.0, "dimensions_of_bonding": 3, "is_polar": false, "nearest_neighbours_Å": {"P–O": 1.5, "Cr–O": 1.84}, "neighbours": {"Cr": "6 O at 1.84 to 1.94 Å [CrO₆ octahedron, angles 85 to 95°]", "P1 and P2": "4 O at 1.50 to 1.60 Å", "O1, O2, O3, O4, O5 and O7": "1 P at 1.50 to 1.53 Å and 1 Cr at 1.84 to 1.94 Å (P–O–Cr 130 to 154°)", "O6": "2 P at 1.59 and 1.60 Å (131° apart)"}, "lowest_mixture_of_other_formulas": [{"formula": "Cr2P4O13", "space_group": "P2_1/c", "share_of_atoms": 0.95, "formation_energy_eV_per_atom": -2.445, "structure_is_from": "the Materials Project"}, {"formula": "O2", "share_of_atoms": 0.05}], "energy_above_that_mixture_meV_per_atom": 23}, "structure": {"cell": {"a": 7.091, "b": 7.97, "c": 9.205, "beta": 110.29}, "sites": [["Cr", "4e", 0.2242, 0.0078, 0.2529], ["P", "4e", 0.1756, 0.7005, 0.4484], ["P", "4e", 0.4234, 0.2375, 0.5564], ["O", "4e", 0.0389, 0.5791, 0.3295], ["O", "4e", 0.1402, 0.6182, 0.8991], ["O", "4e", 0.1687, 0.676, 0.6103], ["O", "4e", 0.2908, 0.1464, 0.1054], ["O", "4e", 0.3091, 0.1845, 0.3894], ["O", "4e", 0.3936, 0.6498, 0.4504], ["O", "4e", 0.4907, 0.5884, 0.8382]], "relaxed_in": "r²SCAN+U (U = 1 eV on Cr)", "before_relaxation": {"source": "a calculated one from the Materials Project", "space_group": "P2_1/c", "cell": {"a": 7.235, "b": 8.047, "c": 9.359, "beta": 110.69}, "sites": [["Cr", "4e", 0.2274, 0.0082, 0.253], ["P", "4e", 0.1754, 0.7023, 0.4488], ["P", "4e", 0.4266, 0.2386, 0.5558], ["O", "4e", 0.0368, 0.5809, 0.3331], ["O", "4e", 0.14, 0.6171, 0.8988], ["O", "4e", 0.1739, 0.6787, 0.6109], ["O", "4e", 0.3002, 0.1462, 0.1083], ["O", "4e", 0.3087, 0.1893, 0.3896], ["O", "4e", 0.3904, 0.6501, 0.4492], ["O", "4e", 0.4909, 0.5862, 0.8427]]}}, "notes_on_the_results": {"notes": ["Through its 6 O, Cr shares corners with 6 P. Through its 4 O, each P shares corners with 3 Cr and 1 P (P–O–P 131°).", "Another structure of this formula, one from the Materials Project in space group P2_1, lies 1 meV per atom above the crystal, which counts as a tie, and has nearly the same volume.", "Occupations of the d shells' natural orbitals, out of 1 for each spin, with U = 1 eV on Cr: Cr, majority 0.97, 0.96, 0.43, 0.38, 0.32 and minority 0.30, 0.29, 0.19, 0.13, 0.12.", "The electrons with a U may settle in several states, and this is the lowest that a search found in this cell.", "The band gap is direct, at Γ. Both edges of the gap belong to the majority spin. The conduction bands are as low at a point near k = (0.22, 0.03, −0.37), to within 0.01 eV. Here k is in the reciprocal axes of the conventional cell.", "In our tests on oxides of tetravalent or pentavalent Cr, so narrow a gap in r²SCAN with a U was typically a quarter of HSE06's. So it may be several times too narrow, though the only one that we could set against measurement was too wide."]}, "run_times": {"relaxation_and_ground_state": ["The learned potential PET-OMat, first guess at the structure, which DFT may not use (40 atoms): 11 s on 4 vCPUs (Intel Xeon).", "r²SCAN+U single point, 25 runs (spin-polarised): from 7 s (40 atoms, 12 k-points, light settings) to 3.6 min (160 atoms, 32 k-points) on 16 vCPUs (AMD EPYC), summing to 14 min.", "r²SCAN+U single point (40 atoms, 24 k-points, light settings): 23 s on 4 vCPUs (AMD EPYC).", "r²SCAN+U search for the lowest filling of the orbitals, 2 runs (40 atoms, 6 k-points, spin-polarised, light settings): 20 s to 2.2 min each on 4 vCPUs (AMD EPYC).", "r²SCAN+U relaxation, 2 runs (spin-polarised): 50 s (80 atoms, 24 k-points, 5 steps) and 60 s (40 atoms, 48 k-points, 9 steps) on 16 vCPUs (AMD EPYC).", "r²SCAN+U single point with band energies, 2 runs (40 atoms, 128 k-points, spin-polarised): 57 s (bands at 23 k-points) and 90 s (bands at 101 k-points) on 16 vCPUs (AMD EPYC).", "Together these used 5.2 vCPU-hours."]}}